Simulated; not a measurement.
{"title": "Selective deposition: binding and first reactions of MoCp₂H₂ [bis(cyclopentadienyl)dihydridomolybdenum] on β-Si₃N₄(0001) with 6.0 OH and 6.0 NH per nm²", "notation": "A star marks what is bound to the surface. Cp is cyclopentadienyl.", "series": [{"series": "Selective deposition: MoCp₂H₂ [bis(cyclopentadienyl)dihydridomolybdenum] on each surface", "what_changes": "the surface"}, {"series": "Selective deposition: each precursor on β-Si₃N₄(0001) with 6.0 OH and 6.0 NH per nm²", "what_changes": "the precursor"}], "method": {"slab": "The slab was cut from the bulk crystal, with five atomic planes. Its lowest layers are held at the bulk's places, and their cut bonds are capped with H. Its top was annealed with the learned potential PET-MAD-S 1.6, and r²SCAN+rVV10 then chose among several forms. For this record DFT relaxed all but the 60 held atoms of the slab's 150 (Si₄₅N₆₀H₃₆O₉), in a periodic cell of 13.16 by 13.16 Å at 120° (1.50 nm²) that is 30 Å high.", "dft": "Plane-wave PAW DFT, with a cutoff of 540 eV (around which the plane waves fade out), the Γ point alone, Gaussian smearing of 0.01 eV and a dipole correction. Each gas is one molecule in a box, at the same cutoff. Structures were converged on r²SCAN+rVV10's own forces, to 0.03 eV/Å unless a doubt says otherwise, by our optimiser, in which a learned potential only chooses the next point. Each energy is then a single point with a search for lower electronic states, magnetic ones included. The values in HSE06-D3(BJ), optB88-vdW, rev-vdW-DF2 and ωB97M-V are such single points on r²SCAN+rVV10's structures, and not those methods' own minima or saddles.", "search_for_poses": "Poses of the whole molecule were proposed by the learned potential PET-MAD-S 1.6.0 and another learned potential, from 240 starts and by brief heating. DFT relaxed 7 of the lowest. The bound state is the lowest that stayed whole, of those and of the reactions' own starts, and a lower one may exist.", "search_for_reactions": "The sorts of reaction were chosen by rule, from the molecule's groups and the face's sites. Each was searched with the potential PET-MAD (PET-MAD-S 1.6, learned from r²SCAN without spin), with D3(BJ) added, from many docked starts at a few sites of each kind and from the lowest poses, by climbing from half-made bonds and by driving them. A second search with a learned potential proposed further paths. DFT followed the likeliest paths of the likeliest sorts, going by their tops and by how firmly their products are held. A product is its own path's, and a lower one may lie at another site. A saddle has a negative curvature in DFT, and was followed down on both sides. No barrier was searched for between the gas, the bound state and a path's own start. A lower path, or another reaction altogether, may exist.", "warnings": "The optimiser's points go through the program's interface for dynamics, which can warn of a trajectory's energy whenever the search jumps to an unrelated structure. A real change of electronic state at a given structure shows against its single point, and is then listed as a doubt.", "states": "All of these are r²SCAN+rVV10's, unless a key names another method. An atom's number is its place in the cell, and a bonded neighbour is any atom within about 1.3 times the sum of the covalent radii, which at a saddle can be a mere contact. Energies count from the surface before the step, with any arriving gas far away. An imaginary wavenumber is from DFT's curvature along a direction that the optimiser's model gave, so its size is a lower limit. A slab's gap and edges are those of the whole thin slab at its k-points, surface states and underside included, so they aren't the material's own. Where a molecule has no bound empty level, its LUMO is a state of its box. The dipole is the whole cell's, and is positive where its positive end is on top. Lists of vibrations hold the other atoms still, and so can give a smaller imaginary one. Positions are those of the molecule and the atoms that hold it, with the vacuum along +z."}, "known_errors": ["This method's transition states missed our check against measurements: r²SCAN+rVV10 put 18 of 19, mostly of small molecules on silicon and metals, lower against the gas than experiments do, and was off by 0.38 eV on average (76% of their mean size, or 3.7 decades in a rate at 250 °C), and rev-vdW-DF2 by 0.30 eV (59%). A second check judged r²SCAN+rVV10's mean errors by pass marks that we fixed beforehand. Its measurements are mostly of small molecules, and its desorptions mostly of weakly bound ones, near 200 K. The 55 free-energy barriers to desorption from metals were 22% off, mostly too high, which passes, but is no better than guessing one value for all (rev-vdW-DF2 was 30% off, mostly too low, and misses). Without Au and Ag r²SCAN+rVV10's error is 32%, which would miss. The 31 on bare oxides and graphite were 18% off, which passes (rev-vdW-DF2 was 29% off, and misses). The 20 prefactors of desorption were 1.5 decades off, mostly too high, which only just passes, but is no better than guessing one value for all. The 16 free-energy barriers to a first reaction on metals were 26% off, mostly too low, which misses (rev-vdW-DF2 was 26% off, mostly too low, and misses). The 14 free-energy barriers to a layer's decomposition on metals were 51% off, mostly too high, which misses, and is no better than guessing one value for all (rev-vdW-DF2 was 50% off, and misses). The worst was four times too high, in a perfect layer that left its fragments no free site, and 3 more layers gave no value. The 10 chances that a precursor reacts at a collision were 4.2 decades off, too high in 8, which misses, and is no better than guessing one value for all (rev-vdW-DF2 was 4.0 decades off, too high in 8, and misses). About half of those references are our estimates from the dose that saturates a face, whereas the calculation is for its best site. The 12 chances that H₂ or CH₄ reacts at a collision with a metal were 1.6 decades off, too high in 12, which passes (rev-vdW-DF2 was 1.0 decades off, too high in 10, and passes). The 43 full layers' densities were 27% off, which misses. On metals the outcome was right for 42 of 43 molecules that react on heating, and 18 of 27 that leave whole, which misses. Another 5 of its slowest cases hadn't ended. No rate was checked for a precursor of Mo, Ru or Hf, on a native oxide, or for any precursor on a layer.", "In r²SCAN+rVV10, 39 bound states moved by 0.02 eV on average (1% of the binding), and by 0.2 eV at most. The tops of 34 fastest reactions moved by 0.11 eV (11% of the barrier): four were lower by 0.1 to 0.5 eV, and three were higher, the worst by 0.8 and 1.2 eV. Once a slower reaction's top fell by 0.5 eV, which made it the fastest. Both searches share their potentials and their rules for sites, so they can miss the same path.", "Outside the rates, energies are electronic ones, extrapolated to no smearing, with no zero-point, thermal or entropy terms and no spin–orbit coupling. They hold for this slab and coverage, and the slab's size wasn't varied for this case.", "The face is one ideal slab, without steps, defects or impurities other than any that its description names, and it carries one such molecule in each cell.", "These are calculated steps on ideal slabs, and no forecast of whether or where a film grows, even where the methods agree. A rule that we built on such steps called 22 of 50 published cases of selective deposition rightly (44%), where always saying “no selectivity” gets 25.", "The hydroxylated Si₃N₄ slab isn't in its lowest form. The values here count from the slab as it was prepared, unless they say otherwise."], "binding": {"value": {"quantity": "adsorption energy, which is negative where it binds. With its sign turned it's the barrier to desorption, if none lies in the way of adsorption", "eV": {"r²SCAN+rVV10": -0.86, "HSE06-D3(BJ)": -0.93, "optB88-vdW": -0.96, "rev-vdW-DF2": -0.74, "ωB97M-V": -0.96}, "agreement": "The slab's 5 methods with dispersion agree on the sign, and span 0.22 eV, or 26% of r²SCAN+rVV10's value."}, "relaxed_poses_above_the_lowest_in_r²SCAN+rVV10_eV": "0.00, 0.03, 0.06, 0.11, 0.12, 0.22, 0.33. These are the relaxations' own energies, before any search for a lower magnetic state.", "held_by": "2 dihydrogen bonds between its H and the face's H", "shortest_distances_Å": {"its H to the face's H": 1.61}, "states": {"the surface alone": {"bonded_neighbours_Å": {"H144": "O141 0.97"}, "bader_charges_e": {"H144": 0.61}, "gap_eV": {"r²SCAN+rVV10": 4.69, "HSE06-D3(BJ)": 5.07}, "band_edges_from_the_vacuum_eV": {"r²SCAN+rVV10": {"highest_filled": -6.61, "lowest_empty": -1.92}, "HSE06-D3(BJ)": {"highest_filled": -7.25, "lowest_empty": -2.17}}, "dipole_e_Å": -1.2}, "the free molecule": {"bonded_neighbours_Å": {"Mo151": "H173 1.68, H172 1.68, 10 C at 2.23 to 2.33", "H173": "Mo151 1.68"}, "bader_charges_e": {"Mo151": 1.35, "H173": -0.27}, "homo_lumo_gap_eV": {"r²SCAN+rVV10": 3.4, "HSE06-D3(BJ)": 3.9}}, "the bound molecule": {"bonded_neighbours_Å": {"H144": "O141 0.99", "Mo151": "H172 1.68, H173 1.69, 10 C at 2.24 to 2.35", "H173": "Mo151 1.69"}, "bader_charges_e": {"H144": 0.6, "Mo151": 1.34, "H173": -0.34, "sum over the atoms from the gas": 0.09}, "gap_eV": {"r²SCAN+rVV10": 3.34, "HSE06-D3(BJ)": 3.68}, "dipole_e_Å": -0.36}}, "vibrations": {"method": "r²SCAN+rVV10, harmonic, with imaginary wavenumbers written as negative", "moving_atoms": "C10H12Mo", "zero_point_energy_less_the_reactants_eV": 0.04, "wavenumbers_per_cm": [3260, 3257, 3250, 3246, 3243, 3239, 3235, 3230, 3226, 3223, 1945, 1909, 1450, 1448, 1443, 1442, 1394, 1388, 1375, 1365, 1277, 1273, 1126, 1126, 1085, 1079, 1075, 1064, 1027, 1020, 1011, 1008, 966, 948, 917, 905, 874, 871, 866, 854, 850, 847, 819, 816, 813, 802, 787, 778, 767, 631, 617, 614, 607, 590, 425, 416, 373, 346, 323, 310, 167, 141, 92, 71, 57, 51, 41, 24, 22]}, "positions_Å": "O141 -2.12 8.64 14.32; H144 -2.72 8.89 15.06; Mo151 -3.63 10.02 17.27; C152 -1.41 10.48 16.93; C153 -2.13 11.43 16.16; C154 -2.91 12.24 17.03; C155 -2.69 11.80 18.36; C156 -1.76 10.71 18.30; H157 -0.69 9.77 16.55; H158 -2.09 11.51 15.08; H159 -3.57 13.03 16.71; H160 -3.12 12.24 19.25; H161 -1.35 10.19 19.14; C162 -4.98 9.17 18.88; C163 -5.62 8.89 17.64; C164 -4.79 8.01 16.89; C165 -3.62 7.75 17.64; C166 -3.73 8.46 18.88; H167 -5.38 9.76 19.69; H168 -6.57 9.27 17.31; H169 -5.01 7.64 15.91; H170 -2.81 7.10 17.34; H171 -3.02 8.43 19.69; H172 -4.93 11.02 16.89; H173 -3.89 9.84 15.61"}, "reactions": [{"sort": "exchange of its H with the face's O–H", "equation": "O–H* + MoCp₂H₂ → O–MoH(C₅H₅)₂* + H₂", "reacting_bonds": {"where_the_path's_search_began": "at an OH bonded to one Si, with that group's own hydrogen, from a start that also touches an OH bonded to one Si", "bonds_to_form": ["H144–H173", "Mo151–O141"], "bonds_to_break": ["O141–H144", "Mo151–H173"], "pairs_that_the_search_drew_together": ["Mo151–O135"]}, "outcome": "One saddle was found on the path.", "values": [{"quantity": "barrier, from the bound molecule to the highest saddle", "eV": {"r²SCAN+rVV10": 1.73, "HSE06-D3(BJ)": 1.82, "optB88-vdW": 1.52, "rev-vdW-DF2": 1.55, "ωB97M-V": 1.89}, "agreement": "The slab's 5 methods with dispersion span 0.37 eV, or 21% of r²SCAN+rVV10's value."}, {"quantity": "energy of the highest saddle, from the reactants apart", "eV": {"r²SCAN+rVV10": 0.86, "HSE06-D3(BJ)": 0.89, "optB88-vdW": 0.56, "rev-vdW-DF2": 0.81, "ωB97M-V": 0.93}, "agreement": "The slab's 5 methods with dispersion agree on the sign, and span 0.37 eV, or 43% of r²SCAN+rVV10's value."}, {"quantity": "reaction energy with all the products on the surface, from the reactants apart", "eV": {"r²SCAN+rVV10": -0.55, "HSE06-D3(BJ)": -0.51, "optB88-vdW": -0.82, "rev-vdW-DF2": -0.5, "ωB97M-V": -0.6}, "agreement": "The slab's 5 methods with dispersion agree on the sign, and span 0.32 eV, or 58% of r²SCAN+rVV10's value."}, {"quantity": "reaction energy with the by-product in the gas, from the reactants apart", "eV": {"r²SCAN+rVV10": -0.48, "HSE06-D3(BJ)": -0.42, "optB88-vdW": -0.72, "rev-vdW-DF2": -0.43, "ωB97M-V": -0.52}, "agreement": "The slab's 5 methods with dispersion agree on the sign, and span 0.30 eV, or 62% of r²SCAN+rVV10's value."}, {"quantity": "desorption energy of the by-product, which includes the surface's relaxation afterwards, with no barrier searched for", "eV": {"r²SCAN+rVV10": 0.07, "HSE06-D3(BJ)": 0.09, "optB88-vdW": 0.1, "rev-vdW-DF2": 0.07, "ωB97M-V": 0.09}, "agreement": "The slab's 5 methods with dispersion agree on the sign, and span 0.03 eV, about a value near zero."}], "notes": ["Where two minima follow each other on the path, the saddle between them wasn't located. They can differ in conformation or in bonding."], "states": [{"state": "the path's start", "is": "a minimum", "energy_eV": -0.61, "lengths_Å": {"H144–H173": 2.73, "Mo151–O141": 3.92, "O141–H144": 0.97, "Mo151–H173": 1.69, "Mo151–O135": 6.78}}, {"state": "intermediate 1", "is": "a minimum", "energy_eV": -0.83, "lengths_Å": {"H144–H173": 1.82, "Mo151–O141": 3.64, "O141–H144": 0.98, "Mo151–H173": 1.69, "Mo151–O135": 5.9}, "bonded_neighbours_Å": {"O135": "H138 0.97, Si87 1.63", "O141": "H144 0.98, Si90 1.63", "H144": "O141 0.98", "Mo151": "H172 1.69, H173 1.69, 10 C at 2.24 to 2.35", "H173": "Mo151 1.69"}, "bader_charges_e": {"O135": -1.47, "O141": -1.5, "H144": 0.62, "Mo151": 1.36, "H173": -0.3}, "gap_eV": {"r²SCAN+rVV10": 3.23, "HSE06-D3(BJ)": 3.52}, "dipole_e_Å": -0.43}, {"state": "the saddle", "is": "a saddle", "energy_eV": 0.86, "lengths_Å": {"H144–H173": 0.78, "Mo151–O141": 2.83, "O141–H144": 1.84, "Mo151–H173": 2.29, "Mo151–O135": 5.23}, "angles_deg": {"O141–H144–H173": 159, "Mo151–H173–H144": 86, "H144–O141–Mo151": 56, "H173–Mo151–O141": 59}, "imaginary_wavenumber_per_cm": 459, "bonded_neighbours_Å": {"O135": "H138 0.98, Si87 1.64", "O141": "Si90 1.58", "H144": "H173 0.78", "Mo151": "H172 1.66, 10 C at 2.22 to 2.35", "H173": "H144 0.78"}, "bader_charges_e": {"O135": -1.47, "O141": -1.56, "H144": 0.1, "Mo151": 1.47, "H173": -0.11}, "gap_eV": {"r²SCAN+rVV10": 1.67, "HSE06-D3(BJ)": 2.68}, "dipole_e_Å": 0.28}, {"state": "the path's end", "is": "a minimum", "energy_eV": -0.55, "lengths_Å": {"H144–H173": 0.74, "Mo151–O141": 2.14, "O141–H144": 5.31, "Mo151–H173": 5.43, "Mo151–O135": 4.9}, "bonded_neighbours_Å": {"O135": "H138 0.98, Si87 1.64", "O141": "Si90 1.59, Mo151 2.14", "H144": "H173 0.74", "Mo151": "H172 1.67, O141 2.14, 10 C at 2.23 to 2.40", "H173": "H144 0.74"}, "bader_charges_e": {"O135": -1.47, "O141": -1.53, "H144": -0.01, "Mo151": 1.56, "H173": 0.01}, "gap_eV": {"r²SCAN+rVV10": 2.54, "HSE06-D3(BJ)": 3.56}, "dipole_e_Å": -0.21}, {"state": "the surface after the step", "is": "a minimum", "lengths_Å": {"Mo151–O141": 2.14, "Mo151–O135": 4.9}, "bonded_neighbours_Å": {"O135": "H138 0.98, Si87 1.64", "O141": "Si90 1.59, Mo151 2.14", "Mo151": "H172 1.67, O141 2.14, 10 C at 2.23 to 2.39"}, "bader_charges_e": {"O135": -1.47, "O141": -1.53, "Mo151": 1.56}, "gap_eV": {"r²SCAN+rVV10": 2.55, "HSE06-D3(BJ)": 3.56}, "band_edges_from_the_vacuum_eV": {"r²SCAN+rVV10": {"highest_filled": -4.06, "lowest_empty": -1.52}, "HSE06-D3(BJ)": {"highest_filled": -4.61, "lowest_empty": -1.04}}, "dipole_e_Å": -0.21}, {"state": "the leaving gas", "is": "a molecule of H₂", "lengths_Å": {"H144–H173": 0.74}, "bonded_neighbours_Å": {"H144": "H173 0.74", "H173": "H144 0.74"}, "bader_charges_e": {"H144": 0.0, "H173": 0.0}, "homo_lumo_gap_eV": {"r²SCAN+rVV10": 10.91, "HSE06-D3(BJ)": 11.49}}], "vibrations_at_its_top": {"method": "r²SCAN+rVV10, harmonic, with imaginary wavenumbers written as negative", "moving_atoms": "C10H13MoO", "zero_point_energy_less_the_reactants_eV": -0.08, "wavenumbers_per_cm": [3804, 3257, 3252, 3245, 3244, 3241, 3237, 3232, 3230, 3228, 3222, 1977, 1453, 1452, 1440, 1436, 1383, 1379, 1369, 1359, 1279, 1272, 1123, 1123, 1091, 1080, 1073, 1058, 1023, 1015, 1010, 1004, 993, 967, 926, 922, 902, 895, 889, 856, 854, 853, 845, 841, 828, 815, 803, 778, 765, 748, 706, 616, 614, 611, 591, 527, 430, 413, 387, 375, 355, 342, 327, 309, 256, 200, 157, 85, 80, 71, 54, 35, 27, 24, -520]}, "positions_Å": {"the saddle": "Si87 8.12 6.02 13.01; Si90 10.50 7.87 13.07; O135 8.63 5.17 14.31; H138 8.46 4.22 14.19; O141 10.98 8.77 14.29; H144 12.05 8.08 15.62; Mo151 10.54 9.20 17.05; C152 12.19 10.79 16.53; C153 10.93 11.42 16.47; C154 10.32 11.31 17.75; C155 11.24 10.62 18.61; C156 12.40 10.28 17.84; H157 12.85 10.66 15.68; H158 10.49 11.91 15.61; H159 9.37 11.75 18.03; H160 11.12 10.44 19.66; H161 13.30 9.79 18.19; C162 8.57 7.96 16.83; C163 9.65 7.06 16.86; C164 10.35 7.18 18.09; C165 9.69 8.20 18.84; C166 8.59 8.70 18.05; H167 7.87 8.10 16.02; H168 9.92 6.42 16.03; H169 11.18 6.57 18.42; H170 9.92 8.49 19.85; H171 7.87 9.45 18.34; H172 9.55 9.72 15.84; H173 12.32 7.94 16.33", "the surface after the step": "Si87 8.11 6.01 13.00; Si90 10.48 7.84 13.08; O135 8.62 5.15 14.30; H138 8.45 4.20 14.17; O141 10.98 8.69 14.33; Mo151 10.76 9.00 16.44; C152 12.47 10.52 16.34; C153 11.38 11.11 15.65; C154 10.30 11.32 16.54; C155 10.70 10.83 17.81; C156 12.04 10.35 17.69; H157 13.46 10.33 15.94; H158 11.36 11.30 14.59; H159 9.35 11.76 16.29; H160 10.10 10.85 18.71; H161 12.66 9.99 18.49; C162 9.39 7.15 16.86; C163 10.58 6.61 16.32; C164 11.68 6.96 17.13; C165 11.15 7.73 18.22; C166 9.73 7.86 18.05; H167 8.41 7.05 16.43; H168 10.63 6.06 15.41; H169 12.70 6.66 16.97; H170 11.71 8.07 19.07; H171 9.04 8.31 18.74; H172 9.19 9.33 15.97"}}, {"sort": "exchange of its C₅H₅ with the face's O–H", "equation": "O–H* + MoCp₂H₂ → O–MoH₂(C₅H₅)* + CpH", "reacting_bonds": {"where_the_path's_search_began": "at an OH bonded to one Si, with that group's own hydrogen", "bonds_to_form": ["H144–C165", "Mo151–O141"], "bonds_to_break": ["O141–H144"], "bonds_free_to_break_or_stay": ["Mo151–C162", "Mo151–C163", "Mo151–C164", "Mo151–C165", "Mo151–C166"]}, "outcome": "One saddle was found on the path.", "values": [{"quantity": "barrier, from the bound molecule to the highest saddle", "eV": {"r²SCAN+rVV10": 1.62, "HSE06-D3(BJ)": 1.76, "optB88-vdW": 1.46, "rev-vdW-DF2": 1.46, "ωB97M-V": 1.98}, "agreement": "The slab's 5 methods with dispersion span 0.52 eV, or 32% of r²SCAN+rVV10's value."}, {"quantity": "energy of the highest saddle, from the reactants apart", "eV": {"r²SCAN+rVV10": 0.76, "HSE06-D3(BJ)": 0.83, "optB88-vdW": 0.5, "rev-vdW-DF2": 0.72, "ωB97M-V": 1.02}, "agreement": "The slab's 5 methods with dispersion agree on the sign, and span 0.52 eV, or 68% of r²SCAN+rVV10's value."}, {"quantity": "reaction energy with all the products on the surface, from the reactants apart", "eV": {"r²SCAN+rVV10": -0.06, "HSE06-D3(BJ)": 0.06, "optB88-vdW": -0.22, "rev-vdW-DF2": 0.04, "ωB97M-V": 0.11}, "agreement": "The slab's 5 methods with dispersion disagree on the sign, and span 0.33 eV, about a value near zero."}, {"quantity": "reaction energy with the by-product in the gas, from the reactants apart", "eV": {"r²SCAN+rVV10": 1.13, "HSE06-D3(BJ)": 1.07, "optB88-vdW": 0.85, "rev-vdW-DF2": 1.11, "ωB97M-V": 1.08}, "agreement": "The slab's 5 methods with dispersion agree on the sign, and span 0.28 eV, or 25% of r²SCAN+rVV10's value."}, {"quantity": "desorption energy of the by-product, which includes the surface's relaxation afterwards, with no barrier searched for", "eV": {"r²SCAN+rVV10": 1.19, "HSE06-D3(BJ)": 1.01, "optB88-vdW": 1.07, "rev-vdW-DF2": 1.07, "ωB97M-V": 0.96}, "agreement": "The slab's 5 methods with dispersion agree on the sign, and span 0.23 eV, or 19% of r²SCAN+rVV10's value."}], "states": [{"state": "the saddle", "is": "a saddle", "energy_eV": 0.76, "lengths_Å": {"H144–C165": 1.13, "Mo151–O141": 2.97, "O141–H144": 1.93, "Mo151–C162": 2.29, "Mo151–C163": 2.34, "Mo151–C164": 2.27, "Mo151–C165": 2.43, "Mo151–C166": 2.22}, "angles_deg": {"O141–H144–C165": 163, "Mo151–C165–H144": 75, "H144–O141–Mo151": 54, "C162–Mo151–O141": 124, "C163–Mo151–O141": 124, "C164–Mo151–O141": 90, "C165–Mo151–O141": 67, "C166–Mo151–O141": 88}, "imaginary_wavenumber_per_cm": 172, "bonded_neighbours_Å": {"O141": "Si90 1.58", "H144": "C165 1.13", "Mo151": "H172 1.66, H173 1.68, 10 C at 2.22 to 2.43", "C162": "H167 1.08, C163 1.41, C166 1.42, Mo151 2.29", "C163": "H168 1.08, C164 1.40, C162 1.41, Mo151 2.34", "C164": "H169 1.08, C163 1.40, C165 1.50, Mo151 2.27", "C165": "H170 1.10, H144 1.13, C164 1.50, C166 1.50, Mo151 2.43", "C166": "H171 1.08, C162 1.42, C165 1.50, Mo151 2.22"}, "bader_charges_e": {"O141": -1.58, "H144": 0.13, "Mo151": 1.48, "C162": -0.12, "C163": -0.07, "C164": -0.15, "C165": -0.08, "C166": -0.19}, "gap_eV": {"r²SCAN+rVV10": 2.57, "HSE06-D3(BJ)": 3.48}, "dipole_e_Å": 0.32}, {"state": "the path's end", "is": "a minimum", "energy_eV": -0.06, "lengths_Å": {"H144–C165": 1.09, "Mo151–O141": 2.2, "O141–H144": 2.31, "Mo151–C162": 2.26, "Mo151–C163": 2.29, "Mo151–C164": 2.3, "Mo151–C165": 2.8, "Mo151–C166": 2.27}, "bonded_neighbours_Å": {"O141": "Si90 1.60, Mo151 2.20", "H144": "C165 1.09", "Mo151": "H172 1.66, H173 1.69, O141 2.20, 9 C at 2.26 to 2.36", "C162": "H167 1.08, C163 1.41, C166 1.43, Mo151 2.26", "C163": "H168 1.08, C162 1.41, C164 1.42, Mo151 2.29", "C164": "H169 1.08, C163 1.42, C165 1.52, Mo151 2.30", "C165": "H144 1.09, H170 1.10, C166 1.51, C164 1.52", "C166": "H171 1.08, C162 1.43, C165 1.51, Mo151 2.27"}, "bader_charges_e": {"O141": -1.52, "H144": 0.01, "Mo151": 1.6, "C162": -0.14, "C163": -0.11, "C164": -0.16, "C165": 0.09, "C166": -0.19}, "gap_eV": {"r²SCAN+rVV10": 3.31, "HSE06-D3(BJ)": 4.22}, "dipole_e_Å": -0.01}, {"state": "the surface after the step", "is": "a minimum", "lengths_Å": {"Mo151–O141": 1.88}, "bonded_neighbours_Å": {"O141": "Si90 1.64, Mo151 1.88", "Mo151": "H173 1.67, H172 1.69, O141 1.88, C152 2.17, C153 2.22, C156 2.23, C154 2.37, C155 2.37"}, "bader_charges_e": {"O141": -1.44, "Mo151": 1.52}, "gap_eV": {"r²SCAN+rVV10": 2.14, "HSE06-D3(BJ)": 3.3}, "band_edges_from_the_vacuum_eV": {"r²SCAN+rVV10": {"highest_filled": -4.73, "lowest_empty": -2.59}, "HSE06-D3(BJ)": {"highest_filled": -5.38, "lowest_empty": -2.08}}, "dipole_e_Å": -0.7}]}], "other_sorts_that_were_searched": [{"sort": "exchange of its H with the face's N–H", "equation": "N–H* + MoCp₂H₂ → N–MoH(C₅H₅)₂* + H₂", "outcome": "The potential ranked it behind those above, so DFT didn't follow it."}, {"sort": "exchange of its C₅H₅ with the face's N–H", "equation": "N–H* + MoCp₂H₂ → N–MoH₂(C₅H₅)* + CpH", "outcome": "The potential ranked it behind those above, so DFT didn't follow it."}], "rates": {"about": "Rates are by transition-state theory, from each named method's energies on r²SCAN+rVV10's structures, with a value for each temperature. The spread is the range of the methods' logarithms. rev-vdW-DF2 and optB88-vdW are close kin, so their agreement shows little. Gases are ideal, with their translation, rigid rotation, symmetry number and spin. Calculated vibrations are r²SCAN+rVV10's harmonic ones, of the whole molecule and of the surface's light atoms that it engages. A small imaginary one counts as real, and any under 50 cm⁻¹ is raised to that. Estimated vibrations come from a rule of ours, which turns a gas's rigid motions into soft vibrations and is fitted to calculated ones, so their prefactors are only typical ones. On 919 calculated states, most of them outside that fit, it misses the free energy's thermal part by 12% on average (about 13-fold in a rate at 280 °C), and by far more with bulky ligands, so it's shifted to match a like calculated state where there is one. Every site is taken to cover 0.2 nm², to match the calculated one, to ignore its neighbours and to trap each molecule that strikes it while it's empty. Desorption follows from that by detailed balance. “At once” marks a constant over kT/h, about 10¹³ s⁻¹, where this theory fails and no spread is given. A reaction's rate is how fast an unreacted site is converted for good, if that were its only reaction. A product can fall back until its by-product leaves, or until a further step uses it up, which is assumed to take a second. Only the time that a site spends unreacted is counted, so a rate can exceed that step's. The rate includes the wait for a molecule, so it can't exceed the collisions, and methods that all reach that limit may still differ on the barrier. Tunnelling, other conformers and a weakly bound molecule's free gliding are left out, so the spread isn't the whole error. These are single steps on an ideal face, and not rates of growth.", "celsius": [150, 250, 350, 450], "gas_pressure_Pa": 10, "log10_collisions_with_a_site_per_second": [4.2, 4.2, 4.1, 4.1], "the_whole_molecule": {"vibrations": "calculated", "entropy_of_adsorption_J_per_mol_K_at_250_C_and_1_bar": -178, "desorption": {"log10_prefactor_per_second_at_250_C": 17.2, "arrhenius_activation_energy_eV_at_250_C": {"r²SCAN+rVV10": 0.74, "rev-vdW-DF2": 0.61, "optB88-vdW": 0.83, "HSE06-D3(BJ)": 0.8, "ωB97M-V": 0.83}, "log10_rate_constant_per_second": {"r²SCAN+rVV10": [8.5, 10.2, 11.3, 12.1], "rev-vdW-DF2": [9.9, 11.4, 12.3, 12.9], "optB88-vdW": [7.3, 9.2, 10.5, 11.4], "HSE06-D3(BJ)": [7.7, 9.5, 10.7, 11.6], "ωB97M-V": [7.3, 9.2, 10.5, 11.4], "spread": [2.6, 2.2, 1.8, 1.5]}}, "log10_share_of_sites_taken_if_it_did_not_react": {"r²SCAN+rVV10": [-4.2, -6.0, -7.1, -8.0], "rev-vdW-DF2": [-5.7, -7.2, -8.1, -8.8], "optB88-vdW": [-3.1, -5.1, -6.4, -7.3], "HSE06-D3(BJ)": [-3.4, -5.3, -6.6, -7.5], "ωB97M-V": [-3.1, -5.0, -6.4, -7.3], "spread": [2.6, 2.2, 1.7, 1.5]}}, "reactions": [{"equation": "O–H* + MoCp₂H₂ → O–MoH(C₅H₅)₂* + H₂", "vibrations": "calculated and estimated", "over_its_transition_state_from_the_bound_molecule": {"log10_prefactor_per_second_at_250_C": 13.2, "arrhenius_activation_energy_eV_at_250_C": {"r²SCAN+rVV10": 1.65, "rev-vdW-DF2": 1.47, "optB88-vdW": 1.44, "HSE06-D3(BJ)": 1.75, "ωB97M-V": 1.82}, "log10_rate_constant_per_second": {"r²SCAN+rVV10": [-6.4, -2.7, -0.1, 1.7], "rev-vdW-DF2": [-4.3, -1.0, 1.3, 3.0], "optB88-vdW": [-3.9, -0.7, 1.6, 3.2], "HSE06-D3(BJ)": [-7.5, -3.6, -0.9, 1.1], "ωB97M-V": [-8.4, -4.2, -1.4, 0.6], "spread": [4.5, 3.5, 3.0, 2.6]}}, "log10_reverse_rate_constant_per_second": {"r²SCAN+rVV10": [-4.4, -1.0, 1.2, 2.9], "rev-vdW-DF2": [-3.1, 0.0, 2.1, 3.6], "optB88-vdW": [-3.9, -0.7, 1.5, 3.2], "HSE06-D3(BJ)": [-4.2, -0.9, 1.3, 3.0], "ωB97M-V": [-5.8, -2.2, 0.3, 2.1], "spread": [2.7, 2.2, 1.8, 1.5]}, "desorption_of_its_by_product": "at once", "log10_chance_that_a_colliding_molecule_reacts_before_it_leaves": {"r²SCAN+rVV10": [-14.9, -12.9, -11.4, -10.3], "rev-vdW-DF2": [-14.2, -12.3, -11.0, -9.9], "optB88-vdW": [-11.3, -9.9, -8.9, -8.2], "HSE06-D3(BJ)": [-15.2, -13.1, -11.6, -10.5], "ωB97M-V": [-15.7, -13.5, -11.9, -10.8], "spread": [4.4, 3.6, 3.0, 2.6]}, "log10_rate_per_site_per_second_if_it_were_the_only_reaction": {"r²SCAN+rVV10": [-10.7, -8.7, -7.3, -6.2], "rev-vdW-DF2": [-10.0, -8.1, -6.8, -5.8], "optB88-vdW": [-7.0, -5.7, -4.8, -4.1], "HSE06-D3(BJ)": [-11.0, -8.9, -7.5, -6.4], "ωB97M-V": [-11.4, -9.3, -7.8, -6.7], "spread": [4.4, 3.6, 3.0, 2.6]}}, {"equation": "O–H* + MoCp₂H₂ → O–MoH₂(C₅H₅)* + CpH", "vibrations": "calculated", "over_its_transition_state_from_the_bound_molecule": {"log10_prefactor_per_second_at_250_C": 12.1, "log10_rate_constant_per_second": {"r²SCAN+rVV10": [-6.8, -3.2, -0.7, 1.0], "rev-vdW-DF2": [-4.9, -1.7, 0.5, 2.1], "optB88-vdW": [-4.9, -1.6, 0.6, 2.1], "HSE06-D3(BJ)": [-8.5, -4.6, -1.9, 0.0], "ωB97M-V": [-11.1, -6.7, -3.7, -1.5], "spread": [6.2, 5.1, 4.3, 3.6]}}, "log10_rate_per_site_per_second_if_it_were_the_only_reaction": {"r²SCAN+rVV10": [-11.0, -9.2, -7.9, -6.9], "rev-vdW-DF2": [-10.6, -8.8, -7.6, -6.7], "optB88-vdW": [-8.0, -6.7, -5.8, -5.1], "HSE06-D3(BJ)": [-12.0, -9.9, -8.5, -7.5], "ωB97M-V": [-14.2, -11.7, -10.0, -8.8], "spread": [6.2, 5.0, 4.2, 3.7]}}]}, "notes_on_the_results": {"doubts": ["The crystal's own narrow channels run straight through the slab, to its held back. Its lowest empty level lies at its back."]}, "run_times": ["placing of the adsorbate's starts, by geometry alone: 10 s on 4 vCPUs (Intel Xeon).", "relaxations with a learned potential, and not DFT, 2 runs (173 atoms): 1 to 70 s each on one shared H100.", "anneals by molecular dynamics, and relaxations with a learned potential, and not DFT, 4 runs (162 to 173 atoms): 33 to 101 s each on one shared H100.", "search for poses with the learned potential PET-MAD-S 1.6.0 and D3 (173 atoms): 2,033 s on 16 vCPUs (AMD EPYC).", "r²SCAN+rVV10 relaxation, with the learned potential PET-MAD choosing the steps, 17 runs (150 to 173 atoms): 42 to 895 s each on 16 vCPUs (AMD EPYC, Intel Xeon).", "r²SCAN+rVV10 single point, with a search for lower electronic states, 22 runs (150 to 173 atoms): 46 to 638 s each on 16 vCPUs (AMD EPYC, Intel Xeon).", "r²SCAN+rVV10 relaxation of a molecule in the DFT code, with the learned potential PET-MAD choosing the steps, 5 runs (2 to 23 atoms): 20 to 298 s each on 8 vCPUs (AMD EPYC, Intel Xeon).", "r²SCAN+rVV10 single point of a molecule in the DFT code, with a search for lower electronic states, 4 runs (2 to 23 atoms): 23 to 116 s each on 8 vCPUs (AMD EPYC, Intel Xeon).", "search for the step's paths with the learned potential PET-MAD and D3(BJ), 4 runs (173 atoms): 5,446 to 7,355 s each on 32 vCPUs (AMD EPYC, Intel Xeon).", "first guesses at the step's saddles with the learned potential PET-MAD and D3(BJ), 4 runs (173 atoms): 499 to 715 s each on 16 vCPUs (AMD EPYC, Intel Xeon).", "searches for saddles and their ends with a learned potential, and not DFT, 11 runs (173 atoms): 22 to 1,338 s each on one shared H100.", "turning groups about their bonds, with no energies, 3 runs: 3 to 4 s each on 4 vCPUs (AMD EPYC, Intel Xeon).", "checks of the proposed structures with the learned potential PET-MAD and D3(BJ), 3 runs (173 atoms): 286 to 1,150 s each on 8 vCPUs (AMD EPYC, Intel Xeon).", "r²SCAN+rVV10 search for saddles and their ends in the DFT code, with the learned potential PET-MAD choosing the steps, 3 runs (173 atoms): 3,382 to 4,803 s each on 32 vCPUs (AMD EPYC, Intel Xeon).", "rev-vdW-DF2 single point of a molecule in the DFT code, with a search for lower electronic states, 4 runs (2 to 23 atoms): 17 to 53 s each on 8 vCPUs (AMD EPYC, Intel Xeon).", "optB88-vdW single point of a molecule in the DFT code, with a search for lower electronic states, 4 runs (2 to 23 atoms): 15 to 25 s each on 8 vCPUs (AMD EPYC, Intel Xeon).", "HSE06-D3(BJ) single point of a molecule in the DFT code, with a search for lower electronic states (23 atoms): 8 s on one H200.", "ωB97M-V single point of a molecule in the DFT code, with a search for lower electronic states (23 atoms): 16 s on one H200.", "HSE06-D3(BJ) single point of a molecule in the DFT code, with a search for lower electronic states, 3 runs (2 to 11 atoms): 16 to 59 s each on 8 vCPUs (AMD EPYC, Intel Xeon).", "ωB97M-V single point of a molecule in the DFT code, with a search for lower electronic states, 3 runs (2 to 11 atoms): 44 to 172 s each on 8 vCPUs (AMD EPYC, Intel Xeon).", "rev-vdW-DF2 single point, with a search for lower electronic states, 3 runs (150 to 173 atoms): 41 to 126 s each on 16 vCPUs (AMD EPYC, Intel Xeon).", "optB88-vdW single point, with a search for lower electronic states, 3 runs (150 to 173 atoms): 40 to 158 s each on 16 vCPUs (AMD EPYC, Intel Xeon).", "HSE06-D3(BJ) single point, with a search for lower electronic states (150 atoms): 17 s on one H200.", "ωB97M-V single point, with a search for lower electronic states (150 atoms): 26 s on one H200.", "rev-vdW-DF2 single points on 4 structures in the DFT code, with a search for lower electronic states, 3 runs (173 atoms): 252 to 687 s each on 16 vCPUs (AMD EPYC, Intel Xeon).", "optB88-vdW single points on 4 structures in the DFT code, with a search for lower electronic states, 3 runs (173 atoms): 238 to 527 s each on 16 vCPUs (AMD EPYC, Intel Xeon).", "HSE06-D3(BJ) single points on 4 structures in the DFT code, with a search for lower electronic states, 3 runs (173 atoms): 1,311 to 4,235 s each on 16 vCPUs (AMD EPYC, Intel Xeon).", "a run of the DFT code that needed more memory, 4 runs (171 to 173 atoms): 619 to 5,719 s each on 16 vCPUs (AMD EPYC, Intel Xeon).", "ωB97M-V single points on 4 structures in the DFT code, with a search for lower electronic states, 3 runs (173 atoms): 1,853 to 2,600 s each on 32 vCPUs (AMD EPYC).", "HSE06-D3(BJ) single point, with a search for lower electronic states, 2 runs (171 to 173 atoms): 260 to 408 s each on 16 vCPUs (AMD EPYC).", "ωB97M-V single point, with a search for lower electronic states (171 atoms): 587 s on 32 vCPUs (AMD EPYC).", "r²SCAN+rVV10 force constants by finite differences in the DFT code, 18 runs (150 to 173 atoms): 192 to 1,908 s each on 16 vCPUs (AMD EPYC, Intel Xeon).", "r²SCAN+rVV10 force constants by finite differences in the DFT code, 2 runs (11 to 23 atoms): 1,105 to 1,501 s each on 8 vCPUs (Intel Xeon).", "ωB97M-V single point, with a search for lower electronic states (173 atoms): 824 s on 16 vCPUs (AMD EPYC)."]}